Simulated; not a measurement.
{"material": "amorphous Si₉₃Al₇ oxynitride with 72% N", "nominal_atomic_percent": {"Al": 2.86, "N": 42.55, "O": 16.55, "Si": 38.04}, "how_its_cells_were_made": "The learned potential PET-MAD-S 1.6 cooled 6 melts of about 99 atoms (starting temperature 3700 to 4300 K) at 80 to 95 K/ps, with its pressure corrected to DFT's, to 45% of their starting temperature, and then to 300 K in a few ps. VASP, in r²SCAN+rVV10 without spin, then relaxed each glass's atoms and volume at 0 K. Springs kept the hot anions from pairing. So fast a quench leaves more disorder than a real glass has, and the composition may really crystallise or unmix.", "cell": "Number 6 of 6. One cell's values scatter about the glass's.", "atoms_in_the_cell": {"Al": 3, "N": 43, "O": 16, "Si": 38}, "structure": {"method": "A learned potential's quench, last relaxed in r²SCAN+rVV10 by our DFT code.", "cubic_cell_side_angstrom": 10.249, "positions_angstrom": {"Al": [[8.0, 0.0, 5.38], [8.71, 9.34, 8.23], [2.78, 3.55, 7.74]], "N": [[7.86, 7.86, 1.98], [1.12, 7.56, 3.65], [6.99, 2.78, 6.85], [1.63, 4.57, 3.69], [3.09, 3.26, 1.55], [7.72, 1.69, 4.14], [8.65, 9.71, 10.05], [6.79, 1.25, 9.18], [9.1, 4.09, 5.8], [9.88, 5.92, 1.95], [8.53, 0.49, 7.03], [2.29, 6.2, 1.51], [0.37, 6.58, 5.75], [0.34, 1.88, 4.56], [6.61, 5.87, 8.53], [1.01, 9.52, 5.76], [3.93, 9.72, 5.37], [3.32, 6.97, 4.94], [4.46, 4.27, 7.48], [0.43, 3.5, 0.84], [8.99, 7.01, 9.86], [0.39, 8.57, 1.32], [1.58, 0.89, 0.66], [9.5, 5.41, 8.09], [6.37, 4.24, 4.96], [4.41, 5.4, 3.04], [2.5, 1.73, 5.55], [4.67, 8.56, 2.78], [8.04, 4.31, 0.03], [7.05, 5.11, 2.27], [2.15, 10.21, 3.25], [8.87, 8.77, 4.63], [3.04, 8.64, 0.05], [6.78, 0.12, 1.79], [1.3, 3.83, 6.71], [5.27, 4.05, 10.19], [5.96, 2.69, 1.83], [7.76, 6.81, 6.21], [0.07, 8.4, 8.02], [6.13, 6.88, 4.08], [4.16, 1.15, 10.17], [9.32, 2.72, 8.49], [4.15, 6.54, 9.43]], "O": [[9.84, 0.6, 2.52], [5.86, 8.2, 0.43], [5.17, 7.44, 6.8], [2.29, 3.0, 9.25], [7.21, 8.5, 8.1], [8.52, 1.94, 0.8], [4.46, 1.31, 7.53], [4.89, 9.39, 8.62], [2.04, 0.11, 8.36], [6.56, 9.27, 5.14], [8.58, 6.09, 4.08], [9.28, 3.44, 2.99], [4.82, 0.91, 3.35], [2.7, 8.13, 7.3], [4.86, 2.36, 5.39], [1.46, 6.4, 9.25]], "Si": [[4.5, 7.06, 3.64], [0.15, 8.22, 4.95], [6.29, 8.7, 1.9], [0.01, 6.87, 8.69], [2.69, 0.06, 9.89], [4.54, 2.68, 0.77], [5.2, 0.73, 8.87], [9.23, 3.11, 10.17], [6.67, 7.19, 7.41], [7.36, 7.86, 4.86], [4.02, 1.1, 5.97], [1.43, 9.16, 7.4], [3.84, 8.11, 6.16], [1.42, 3.06, 5.19], [8.28, 6.28, 2.49], [0.17, 4.37, 2.32], [3.86, 9.85, 3.59], [7.89, 1.78, 7.89], [9.04, 5.84, 5.66], [7.69, 3.21, 5.34], [6.3, 1.37, 2.85], [6.66, 4.06, 1.01], [1.7, 6.3, 4.65], [7.64, 0.64, 0.35], [9.92, 3.92, 7.36], [6.04, 5.22, 3.65], [5.09, 5.16, 8.89], [2.99, 4.8, 2.36], [8.16, 5.64, 9.23], [0.88, 7.12, 2.08], [1.83, 2.62, 0.51], [1.49, 0.56, 4.77], [8.99, 8.34, 0.69], [5.52, 3.52, 6.34], [9.35, 1.86, 3.41], [4.61, 8.2, 9.69], [2.65, 6.91, 10.2], [0.96, 10.14, 1.92]]}}, "density": {"method": "The volume that VASP's r²SCAN+rVV10 gave after the learned potential's quench.", "known_error": "It was 4% from the measured density (root mean square) in 45 oxide glasses and dense films.", "g_per_cm3": 3.09}, "thermal_conductivity": {"method": "Calculated by the harmonic theory of Allen and Feldman, in r²SCAN+rVV10 without spin, by our plane-wave PAW DFT code. That relaxed the cell's atoms again at its volume, to 0.003 eV/Å, and found its force constants by perturbation theory, at 500 eV and Γ. They were interpolated to 4×4×4 wavevectors, with the long-ranged forces of the Born charges. A mode's diffusivity sums its couplings to the others by the heat flux, and we gave that sum's delta function a Gaussian's standard deviation of 1.8 meV, which is four spacings of the lower half of the modes. The modes have Bose–Einstein statistics, and the structure is frozen at every temperature. Anharmonicity, the long free paths of sound waves, any electrons' heat and a film's interfaces are left out.", "known_error": "It usually reads low, and it failed its check on films. For about 55 bulk oxide glasses at room temperature, it gave a median 0.8 of the measured value, and 0.65 to 1.1 for eight in ten. About a quarter of those were measured as diffusivities, which we multiplied by our own heat capacities. For 19 oxide and nitride films the median was 0.8 too, but that range was 0.5 to 1.6, and it predicted the changes between one laboratory's films no better than assuming none. In–Zn and In–Ga–Zn oxides read 0.45 to 0.75, and no oxide of Hf or Zr could be checked. Other temperatures are nearly unchecked, and the cold values can be much lower still, as Si₃N₄'s was at 100 K.", "cautions": ["Some of these results are doubtful; see the notes after them."], "at_300_k_w_per_m_k": 1.45, "along_x_y_and_z_at_300_k_w_per_m_k": [1.61, 1.41, 1.33], "by_temperature_w_per_m_k": {"100 K": 0.511, "150 K": 0.843, "200 K": 1.1, "250 K": 1.3, "300 K": 1.45, "400 K": 1.65, "500 K": 1.77, "600 K": 1.85}, "notes_on_the_results": {"cautions": ["In this cell, halving or doubling the Gaussian changes the value at 100 K by 17%."]}}, "dielectric_response": {"method": "Perturbation theory in r²SCAN+rVV10 by our DFT code, on a shifted 2×2×2 mesh, with the ions' part from the harmonic modes at Γ. One soft mode can dominate that part in a cell.", "known_error": "These weren't themselves checked against measurements. In 356 oxide cells both constants were a median 2% above those of a method in VASP, whose static constant erred by about 25% against measured oxides. That one was 1.6 to 1.8 times too high for five of nine films with much La or Zr, and only 0.4 to 0.6 of the four highest measured constants, those of Nb₂O₅, SrTa₂O₆, LaLuO₃ and a bismuth borate.", "electronic_dielectric_constant": 3.83, "static_dielectric_constant": 8.51, "mean_born_charges_e": {"Al": 2.77, "N": -2.4, "O": -2.02, "Si": 3.35}}, "run_times": ["r²SCAN+rVV10 relaxation, perturbation theory with a field and Allen–Feldman sums in our DFT code (100 atoms): 223 s on 16 vCPUs (AMD EPYC)."]}